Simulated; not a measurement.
{"formula": "ErNi4B", "space_group": "P6/mmm", "property": "electron–phonon coupling and superconductivity", "method": {"name": "Harmonic phonons and their coupling to the electrons by linear response in r²SCAN, without spin–orbit coupling, and then the isotropic Eliashberg equations, with an assumed μ* of 0.13, the conventional value (arXiv:cond-mat/9604124), which we take at the phonons' root mean square energy", "program": "our DFT code", "known_error": "In our tests on 39 superconductors it gave 0.3 to 5.5 times the measured transition temperature, and typically 1.3 times, on 20 its λ was typically 1.5 times the value inferred from experiment, and a few metals that hardly superconduct, or don't, got transitions of up to 12 K, but no crystal in those tests has 4f moments."}, "notes": ["The mesh of phonons stands for a supercell 14 Å wide. The electrons' smearing of 0.4 eV, with which the phonons were calculated, can hide a weak charge-density wave. For the sums over the Fermi surface, the phonons and their coupling were interpolated onto a much denser mesh.", "The 4f moments of Er, which would break the pairs and could remove any transition, are left out.", "A transition temperature of zero means that none was found down to 0.1 K.", "The remaining notes are on the crystal's structure and ground state.", "Er is calculated as trivalent, with its 4f electrons held in the core, so their moment and levels are left out. Its PAW file is pslibrary's, regenerated with an added f projector that was set by agreement with VASP."], "caution": "Some of these results are doubtful; see the notes after them.", "values": {"electron_phonon_coupling_lambda": 0.24, "lambda_by_the_element_that_moves": {"Er": 0.06, "Ni": 0.15, "B": 0.02}, "three_lowest_branches_share_of_lambda_percent": 16, "most_strongly_coupled_share_of_the_zone_that_gives_half_of_lambda_percent": 42, "superconducting_temperature_without_4f_moments_K": 0.0, "superconducting_temperature_at_other_mu_star_without_4f_moments_K": {"0.10": 0, "0.16": 0}, "superconducting_temperature_anisotropic_without_4f_moments_K": 0.0, "sommerfeld_coefficient_with_phonon_enhancement_mJ_per_K2_per_mol_of_formula_units": 6.3, "states_of_both_spins_at_fermi_level_per_eV_per_atom": 0.36, "plasma_energy_eV": 3.7, "root_mean_square_fermi_speed_1e6_m_per_s": 0.42, "coupling_weighted_logarithmic_mean_phonon_energy_meV": 18, "coupling_weighted_root_mean_square_phonon_energy_meV": 26, "lambda_times_mean_square_phonon_energy_meV2": 160, "phonon_energy_below_which_half_of_lambda_lies_meV": 17, "highest_phonon_energy_meV": 81}, "structure": {"cell": {"a": 4.905, "c": 6.877}, "sites": [["Er", "1a", 0, 0, 0], ["Er", "1b", 0, 0, 0.5], ["Ni", "2c", "1/3", "2/3", 0], ["Ni", "6i", 0.5, 0, 0.2911], ["B", "2d", "1/3", "2/3", 0.5]], "relaxed_in": "r²SCAN", "starting_structure": "a calculated one from the Materials Project"}, "ground_state": {"method": "r²SCAN", "program": "our DFT code", "energy_above_hull_meV_per_atom": 0, "magnetic_order_without_4f_moments": "none"}, "notes_on_the_results": {"notes": ["With an eighth of the points on the mesh for the Fermi surface, λ comes out 3% lower. The full mesh's density of states is within 3% of the converged one. The phonons' own mesh wasn't refined. At q = (0.5, 0, 0) and q = (0.5, 0, 0.5) in the reciprocal axes of the cell that is given, where a distortion would double the primitive cell, the phonons are merely interpolated, so an instability there could be missed."]}, "run_times": {"this_property": ["Our DFT code, r²SCAN single point, 2 runs (12 atoms): 9 s (100 k-points) and 21 s (700 k-points) on 4 vCPUs (AMD EPYC).", "Our DFT code, r²SCAN relaxation (12 atoms, 384 k-points, 4 steps): 7 s on 16 vCPUs (AMD EPYC).", "Our DFT code, r²SCAN DFPT electron–phonon coupling with its ground state, Boltzmann resistivity and Eliashberg equations (12 atoms, 144 k-points, 18-point q-mesh, 3,888-point fine k- and q-mesh): 15 min on 60 vCPUs (Intel Xeon).", "Together these used 15 vCPU-hours."]}}